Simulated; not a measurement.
{"formula": "Cr2TiSe4", "space_group": "C2/m", "property": "band gap", "method": {"name": "HSE06, without phonons or spin–orbit coupling", "program": "dft", "known_error": "In our tests on 44 magnetic insulators of 3d metals, HSE06 missed the measured gap, mostly an edge of absorption, by 0.7 eV on average, and was usually too wide."}, "notes": ["The least direct gap is taken within one spin.", "HSE06's band edges were sought on its k-mesh, at points where the ground state's bands lie at or near their edges, and where its own levels pointed to a narrower gap. So a place that symmetry doesn't fix is usually taken from those bands, and is only rough.", "HSE06 can open a false gap in a magnetic chalcogenide, pnictide or intermetallic compound of V, Cr, Fe, Co or Ni that is really a metal, or make a real gap far too wide: in one of our tests three times the measured one.", "Coordinates of k are in the reciprocal axes of the conventional cell.", "The remaining notes are on the crystal's structure and ground state.", "r²SCAN can give a metal moments that are too large, or that the real one lacks, and can choose the wrong order."], "caution": "The crystal's structure or ground state is in some doubt; see the notes after the results.", "values": {"band_gap_eV": 0.21, "gap_type": "indirect", "valence_top_at": "near k = (0.04, 0.19, 0.3)", "conduction_bottom_at": "near k = (0.28, 0.22, 0.41)", "least_direct_gap_eV": 0.28, "least_direct_gap_at": "near k = (0.03, 0.18, −0.35)"}, "structure": {"cell": {"a": 13.605, "b": 3.649, "c": 6.488, "beta": 117.96}, "sites": [["Cr", "4i", 0.2619, 0, 0.2783], ["Ti", "2a", 0, 0, 0], ["Se", "4i", 0.1266, 0, 0.4485], ["Se", "4i", 0.3658, 0, 0.0276]], "relaxed_in": "r²SCAN", "starting_structure": "a calculated one from the Materials Project"}, "ground_state": {"method": "r²SCAN", "program": "dft", "energy_above_hull_meV_per_atom": 0, "band_gap_eV": 0.0, "magnetic_order": "ferromagnetic"}, "notes_on_the_results": {"notes": ["At their nearest, the two edges' k-points lie 0.22 Å⁻¹ apart.", "Both edges belong to the majority spin.", "The remaining notes are on the crystal's structure and ground state.", "The ground state's bands, in r²SCAN, touch or overlap only slightly, and that functional can close a real gap."]}, "run_times": {"this_property": ["HSE06 single point with band energies, 5 runs (7 atoms, 135 k-points, spin-polarised): from 62 s (bands at 14 k-points) to 83 s (bands at 15 k-points) on 16 vCPUs (AMD EPYC), summing to 6.0 min.", "PBEsol+U single point, 6 runs (7 atoms, 16 k-points, spin-polarised): 9 to 14 s each on 4 vCPUs (AMD EPYC), summing to 68 s.", "PBEsol+U search for the lowest filling of the orbitals (7 atoms, 16 k-points, spin-polarised, light settings): 44 s on 4 vCPUs (AMD EPYC).", "HSE06 single point with band energies (7 atoms, 135 k-points, bands at 13 k-points, spin-polarised): 8.1 min on 16 vCPUs (AMD EPYC).", "Together these used 3.9 vCPU-hours."]}}